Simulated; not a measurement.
{"formula": "UOsB4", "space_group": "Cmmm", "property": "orbital make-up of the electronic states", "method": {"name": "r²SCAN, with Löwdin's projections of the states", "program": "our DFT code", "known_error": "In our tests on 61 crystals, our DFT code and VASP agreed within 0.05 eV on a centre and 1 point on a share nine times in ten, but another choice of orbitals often changes a share by 10 to 60% of itself, and typically moves a centre by 0.1 eV, or by 0.3 for an early metal's d and 0.7 for a metal's p."}, "notes": ["Our DFT code projects the states on free atoms' orbitals, made orthogonal by Löwdin's method, and our own script averages over energy, so counts and shares are approximate.", "A shell's centre is the mean energy of the middle 80% of its filled states, over all its element's atoms, and its marks are the means around their 10% and 90% points. Its count includes its share of the bonds, so a formally empty shell has one too.", "Energies are from the Fermi level, and states are counted down to −12 eV, or −17 for U 6d and B 2p. A shell may have gaps between its marks, so its centre is a mean and needn't be a level. Weight in a distant band can pull a mark far out, and the centre too.", "In reality the 5f states of U are much changed by spin–orbit coupling and by correlation, which are left out, so their figures are only a rough guide.", "Densities of states are of both spins, and are converged to about 5%, except beside narrow peaks and in dips. Those at the Fermi level are averaged over about 0.1 eV, so beside a steep edge they take in its tail.", "The rest of the states lies in shells that aren't named, such as most elements' outer s, or in no orbital, as between the atoms. Most metals' empty p shells aren't projected on, so their neighbours' counts and shares take in part of that weight.", "The d shell of U is wide enough to take in part of the neighbours' states, so its weight in the filled states and at the Fermi level can be too high.", "These states are calculated without spin–orbit coupling, which would split Os 5d.", "The remaining notes are on the crystal's structure and ground state.", "A partly filled 5f shell has several states in r²SCAN, and a calculation can end in one that is up to 0.1 eV per atom above the lowest, with another gap and another ranking of the magnetic orders. In our tests, r²SCAN's volumes for metals with moments on uranium ran from 4% too small to 7% too large.", "DFT can miss strong correlation in the 5f bands of uranium, so the real states at the Fermi level may be quite different.", "r²SCAN can give a metal moments that are too large, or that the real one lacks, and can choose the wrong order."], "caution": "The crystal's structure or ground state is in some doubt; see the notes after the results.", "values": {"filled_shells": {"U 6d": {"electrons_per_atom": 2.6, "centre_eV": -4.94, "lower_mark_eV": -10.7, "upper_mark_eV": -1.3}, "U 5f": {"electrons_per_atom": 2.9, "centre_eV": -1.09, "lower_mark_eV": -4.2, "upper_mark_eV": -0.2}, "Os 5d": {"electrons_per_atom": 6.6, "centre_eV": -3.95, "lower_mark_eV": -7.7, "upper_mark_eV": -1.3}, "B 2p": {"electrons_per_atom": 2.3, "centre_eV": -5.21, "lower_mark_eV": -10.1, "upper_mark_eV": -2.1}}, "states_at_the_fermi_level_per_eV_per_atom": 0.45, "mean_states_per_eV_per_atom_in_ranges_from_the_fermi_level": {"−1.5 to 0 eV": 0.4, "−0.3 to 0 eV": 0.51, "0 to 0.3 eV": 0.51, "0 to 1.5 eV": 0.74}, "shares_at_the_fermi_level_percent": {"U 5f": 64, "Os 5d": 17, "B 2p": 11, "U 6d": 7, "the rest": 2}, "states_at_the_fermi_level_per_eV_per_atom_of_its_element": {"U 6d": 0.18, "U 5f": 1.72, "Os 5d": 0.45, "B 2p": 0.074}}, "structure": {"cell": {"a": 7.351, "b": 9.446, "c": 3.55}, "sites": [["U", "4i", 0, 0.2004, 0], ["Os", "4g", 0.3104, 0, 0], ["B", "4h", 0.1213, 0, 0.5], ["B", "4j", 0, 0.4078, 0.5], ["B", "8q", 0.2227, 0.3411, 0.5]], "relaxed_in": "r²SCAN", "starting_structure": "a calculated one from the Materials Project"}, "ground_state": {"method": "r²SCAN", "program": "our DFT code", "energy_above_hull_meV_per_atom": 0, "magnetic_order": "antiferromagnetic"}, "notes_on_the_results": {"notes": ["Within 1.5 eV of the Fermi level the density of states, per eV and atom and averaged over about 0.1 eV, is highest (1.16) at the upper end of that range. Within 1.5 eV of the Fermi level it is lowest (0.17) at −1.15 eV.", "The remaining notes are on the crystal's structure and ground state.", "The ground state's moments on uranium are the spins alone, without the orbital moments that spin–orbit coupling brings. The real moments on uranium, and their order, may be quite different, and in many such metals they vanish.", "In its magnetic order, a distortion shifts atoms by up to 0.01 Å, which is averaged out in the structure that is given."]}, "run_times": {"this_property": ["Our DFT code, r²SCAN single point with density of states (24 atoms, 180 k-points, 1,368-point k-mesh for the density of states, spin-polarised): 2.5 min on 16 vCPUs (AMD EPYC)."]}}